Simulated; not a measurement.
{"title": "On MgF₂(110), one Mg atom takes 2 py", "sort": "ligand addition", "process": "A model of a step in thermal atomic layer etching. Materials and reagents are varied systematically, so this pair needn't be a known or workable etch.", "surface": "MgF₂(110). The reacting atom is one of the top Mg atoms, chosen for its low coordination. It starts with 5 F as neighbours, of which no F is terminal.", "notation": "Each energy is that of its equation's right side less the left, so it's negative where energy is released. What isn't in square brackets is a gas. py is pyridine.", "series": [{"series": "On fluorides and fluorinated surfaces, a metal atom takes 2 py", "what_changes": "the surface", "here": "MgF₂(110)"}, {"series": "On the (110) face of a rutile difluoride, a metal atom takes 2 py", "what_changes": "the compound", "here": "MgF₂"}, {"series": "On MgF₂(110), one Mg atom takes 2 of a neutral base", "what_changes": "the ligand", "here": "py"}, {"series": "On MgF₂(110), one Mg atom takes one py after another", "what_changes": "their number", "here": 2}], "method": {"slab": "The slab was cut from the crystal, at r²SCAN+rVV10's lattice, as a stoichiometric and nonpolar one whose ending the learned potential PET-MAD chose. Both its sides were relaxed in r²SCAN+rVV10 before its lowest atoms were held. For this record DFT relaxed all but the 40 held atoms of the slab's 144 (Mg₄₈F₉₆), in a periodic cell of 13.02 by 13.78 Å at 62° (1.58 nm²) that is 30 Å high.", "dft": "Plane-wave PAW DFT in our DFT code, with a cutoff of 570 eV (around which the plane waves fade out), the Γ point alone, Gaussian smearing of 0.02 eV and a dipole correction. Each gas is one molecule in a box, at the same cutoff. Structures were converged on r²SCAN+rVV10's own forces, to 0.03 eV/Å unless a doubt says otherwise, by our optimiser, in which a learned potential only chooses the next point. Each energy is then a single point with a search for lower electronic states, magnetic ones included. The values in HSE06-D3(BJ), rev-vdW-DF2, RPBE and ωB97M-V are such single points on r²SCAN+rVV10's structures, and not those methods' own minima or saddles. RPBE has no dispersion term, so can put a state that dispersion binds, as it does a large adsorbed molecule, far too high.", "search": "Each changed surface was searched with the potential PET-MAD-S 1.6, learned from r²SCAN without spin, with D3(BJ) added, in 144 to 528 relaxations from random starts, short hot dynamics, ligands placed anew and hops of anions. Only forms in which every ligand is whole and bonded to the reacting atom, and no other metal atom has moved by over 1.6 Å, were counted. Those counts include a deeper search, from new starts and with more moves of anions, for the surface without its Mg atom and 2 F. The vacancy was also searched without the limit on moves. Molecules' shapes and spins were searched with the learned potential OrbMol-v2. DFT relaxed the lowest one or few of each, and its own lowest is given. A lower form may exist.", "crystal": "The bulk crystal is MgF₂ in the space group P4_2/mnm, relaxed in r²SCAN+rVV10, with a 5×5×7 mesh of k-points."}, "known_errors": ["This sort of step hasn't been checked against measurements on surfaces.", "A search with twice the effort and another seed led DFT to a form of one of the changed surfaces over 0.1 eV lower in 11 of 46 repeated cases (by up to 1.33 eV). Those repeats were made without any deeper search. On halides, slabs with 1.5 to 2.1 times the atoms changed 12 cases' energies by 0.076 eV on average (2.1% of their mean size), and by at most 0.22. VASP, on the same structures and where it found the same total moments, changed 26 cases' energies by 0.035 eV on average (1.3% of their mean size), and by at most 0.18. A finer k-mesh changed 24 cases' energies by 0.007 eV on average (0.2% of their mean size), and by at most 0.08.", "With two or more ligands on the atom, one search alone can miss a far lower form. ", "Molecules and crystals passed our check of the changes between like cases, against measured or tabulated enthalpies, which include the vibrations that these energies lack. r²SCAN+rVV10's mean errors, with their shares of the enthalpies' mean size, were 0.17 eV (5%) for 19 sublimations of halides, 0.10 eV (9%) for 13 gaseous dimers and adducts, 0.31 eV (33%) for 9 gas reactions that each exchange two to four F for Cl (half of it from InF₃ alone) and 0.33 eV (35%) for 4 reactions that form gaseous acetylacetonates. In the first two groups its values mostly lie above the enthalpies. On r²SCAN+rVV10's structures the four shares were 4, 8, 50 and 52% in HSE06-D3(BJ); 11, 10, 39 and 46% in rev-vdW-DF2; 43, 42, 41 and 53% in RPBE; 4, 5, 35 and 24% in ωB97M-V.", "Energies are electronic ones, extrapolated to no smearing, with no zero-point, thermal or entropy terms and no spin–orbit coupling. They hold for this slab and coverage, and the slab's size wasn't varied for this case.", "These are differences between minima. No barrier was calculated, nor any decomposition of the ligands, and each gas is the one written molecule, though some would condense or form larger ones."], "values": [{"quantity": "energy for the atom to leave as its plain halide", "definition": "[the starting surface] → [the surface without its Mg atom and 2 F] + MgF₂", "eV": {"r²SCAN+rVV10": 6.21, "HSE06-D3(BJ)": 5.95, "rev-vdW-DF2": 5.42, "RPBE": 4.37, "ωB97M-V": 5.95}, "agreement": "The 4 methods with dispersion agree on the sign, and span 0.79 eV, or 13% of r²SCAN+rVV10's value. RPBE, without dispersion, has the same sign as r²SCAN+rVV10."}, {"quantity": "energy of the whole removal from this site", "definition": "[the starting surface] + 2 pyridine → [the surface without its Mg atom and 2 F] + MgF₂(py)₂", "eV": {"r²SCAN+rVV10": 3.57, "HSE06-D3(BJ)": 3.39, "rev-vdW-DF2": 3.03, "RPBE": 2.46, "ωB97M-V": 3.41}, "agreement": "The 4 methods with dispersion agree on the sign, and span 0.54 eV, or 15% of r²SCAN+rVV10's value. RPBE, without dispersion, has the same sign as r²SCAN+rVV10."}, {"quantity": "energy of the vacancy's healing", "definition": "[the surface without its Mg atom and 2 F] → [the surface without its Mg atom and 2 F, with its other metal atoms free to change sites]", "eV": {"HSE06-D3(BJ)": -0.99, "rev-vdW-DF2": -1.0, "RPBE": -0.99, "ωB97M-V": -1.03}}, {"quantity": "energy of the whole removal from the bulk crystal", "definition": "[one Mg atom's share of the bulk crystal] + 2 pyridine → MgF₂(py)₂", "eV": {"r²SCAN+rVV10": 1.73, "HSE06-D3(BJ)": 1.68, "rev-vdW-DF2": 1.42, "RPBE": 1.13, "ωB97M-V": 1.63}, "agreement": "The 4 methods with dispersion agree on the sign, and span 0.31 eV, or 18% of r²SCAN+rVV10's value. RPBE, without dispersion, has the same sign as r²SCAN+rVV10."}], "notes": ["DFT gave no minimum for the Mg atom with 2 py on it. As it relaxed the proposed forms, a ligand was no longer bonded to the reacting atom. So the values that need it aren't given.", "The energies of leaving and removal are to the vacancy at the atom's own site. Adding the energy of healing gives them once its neighbours have moved."], "states": {"about": "All of these are r²SCAN+rVV10's, unless a key names another method. An atom's number is its place in the cell, and a bonded neighbour is any atom within about 1.3 times the sum of the covalent radii. A slab's gap and edges are those of the whole thin slab at its k-points, surface states and underside included, so they aren't the material's own. Where a molecule has no bound empty level, its LUMO is a state of its box. The dipole is the whole cell's, and is positive where its positive end is on top. Numbers differ from state to state. Positions are those of the reacting atom, its ligands and their bonded neighbours, or of the atoms around a vacancy, with the vacuum along +z.", "each": [{"state": "the starting surface", "formula": "Mg₄₈F₉₆", "bonded_neighbours_Å": {"Mg47": "F111 1.91, F96 1.96, F128 1.96, F121 1.96, F118 1.96"}, "bonds_that_tie_it_to_the_surface_Å": {"Mg47": [1.91, 1.96, 1.96, 1.96, 1.96]}, "bader_charges_e": {"Mg47": 1.8}, "gap_eV": {"r²SCAN+rVV10": 6.8, "HSE06-D3(BJ)": 8.13}, "band_edges_from_the_vacuum_eV": {"r²SCAN+rVV10": {"highest_filled": -9.19, "lowest_empty": -2.39}, "HSE06-D3(BJ)": {"highest_filled": -10.33, "lowest_empty": -2.2}}, "dipole_e_Å": 0.01, "positions_Å": "Mg47 3.25 3.04 13.72; F96 2.03 4.55 13.90; F111 3.25 3.04 11.81; F118 4.48 1.52 13.90; F121 4.49 4.55 13.90; F128 2.03 1.52 13.91"}, {"state": "the surface with 1 py on its Mg atom", "formula": "Mg₄₈C₅H₅NF₉₆", "other_starts_relaxed_by_dft_lie_higher_by_eV": [0.0], "bonded_neighbours_Å": {"Mg47": "F121 2.00, F128 2.00, F118 2.00, F96 2.00, F111 2.03, N145 2.18"}, "bonds_that_tie_it_to_the_surface_Å": {"Mg47": [2.0, 2.0, 2.0, 2.0, 2.03]}, "ligands'_bonds_to_metal_atoms_Å": ["py: N145–Mg47 2.18"], "rise_from_its_starting_place_Å": 0.19, "bader_charges_e": {"Mg47": 1.79, "N145": -1.37, "sum over the ligands": 0.04}, "gap_eV": {"r²SCAN+rVV10": 4.94, "HSE06-D3(BJ)": 5.74}, "dipole_e_Å": 0.82}, {"state": "pyridine", "formula": "C₅H₅N", "bader_charges_e": {"N1": -1.24}}, {"state": "the surface without its Mg atom and 2 F", "formula": "Mg₄₇F₉₄", "other_starts_relaxed_by_dft_lie_higher_by_eV": [0.09, 0.3], "bonded_neighbours_Å": {"F109": "Mg31 1.88, Mg29 1.89", "F94": "Mg47 1.87, Mg22 1.88", "F116": "Mg46 1.85, Mg34 1.88", "F125": "Mg20 1.86, Mg46 1.88", "Mg47": "F94 1.87, F131 1.89, F112 1.94, F97 2.03, F121 2.07", "Mg36": "F130 1.87, F131 1.88, F117 1.92, F119 2.04, F118 2.06", "Mg22": "F94 1.88, F127 1.89, F96 1.94, F126 1.98, F95 2.09", "Mg20": "F125 1.86, F133 1.90, F124 1.94, F126 1.99, F93 2.02"}, "gap_eV": {"r²SCAN+rVV10": 6.23, "HSE06-D3(BJ)": 7.53}, "dipole_e_Å": 0.28, "positions_Å": "Mg20 -0.02 1.34 13.72; Mg22 0.05 4.73 13.71; Mg36 6.48 4.38 13.76; Mg47 3.29 5.99 13.79; F94 1.91 4.73 13.98; F109 3.29 3.06 11.81; F116 4.62 1.34 13.96; F125 1.82 1.34 13.99"}, {"state": "MgF₂(py)₂", "formula": "MgC₁₀H₁₀N₂F₂", "bonded_neighbours_Å": {"Mg1": "F3 1.81, F2 1.81, N15 2.13, N4 2.13"}, "bader_charges_e": {"Mg1": 1.75, "F2": -0.9, "F3": -0.9, "N4": -1.37, "N15": -1.38}, "homo_lumo_gap_eV": {"r²SCAN+rVV10": 4.4, "HSE06-D3(BJ)": 5.72}, "positions_Å": "Mg1 7.28 10.55 8.85; F2 7.82 12.22 8.40; F3 6.02 9.25 8.90; N4 7.70 10.65 10.94; C5 8.41 11.67 11.44; C6 8.70 11.78 12.79; C7 8.22 10.80 13.65; C8 7.48 9.75 13.13; C9 7.24 9.71 11.77; H10 8.74 12.40 10.71; H11 9.27 12.62 13.15; H12 8.42 10.86 14.71; H13 7.08 8.97 13.78; H14 6.65 8.93 11.30; N15 8.83 9.45 7.89; C16 8.73 8.12 7.75; C17 9.72 7.38 7.12; C18 10.84 8.03 6.62; C19 10.93 9.41 6.76; C20 9.90 10.08 7.40; H21 7.82 7.68 8.14; H22 9.60 6.30 7.02; H23 11.62 7.47 6.13; H24 11.78 9.95 6.38; H25 9.90 11.16 7.54"}, {"state": "MgF₂", "formula": "MgF₂", "bonded_neighbours_Å": {"Mg1": "F3 1.74, F2 1.74"}, "bader_charges_e": {"Mg1": 1.78, "F3": -0.89}}, {"state": "the surface without its Mg atom and 2 F, with its other metal atoms free to change sites", "formula": "Mg₄₇F₉₄", "bonded_neighbours_Å": {"Mg22": "F95 1.91, F110 1.92, F120 1.97, F117 1.98, F127 1.99", "F110": "Mg22 1.92, Mg29 1.98, Mg31 1.99", "F117": "Mg46 1.95, Mg22 1.98, Mg34 2.05", "F95": "Mg22 1.91, Mg47 1.91", "F127": "Mg46 1.99, Mg22 1.99, Mg20 2.01", "F120": "Mg22 1.97, Mg47 1.97, Mg36 1.98", "Mg20": "F94 1.87, F133 1.90, F126 1.96, F93 2.01, F127 2.01", "Mg24": "F97 1.87, F128 1.90, F100 1.96, F99 2.01, F98 2.01"}, "gap_eV": {"r²SCAN+rVV10": 6.66, "HSE06-D3(BJ)": 7.96}, "dipole_e_Å": 0.46}]}, "run_times": ["r²SCAN+rVV10 relaxation in our DFT code, with the learned potential PET-MAD choosing the steps, 8 runs (141 to 166 atoms): 34 to 891 s each on 16 vCPUs (AMD EPYC, Intel Xeon).", "r²SCAN+rVV10 single point in our DFT code, with a search for lower electronic states, 8 runs (141 to 166 atoms): 56 to 326 s each on 16 vCPUs (AMD EPYC, Intel Xeon, Intel Xeon 6975P-C).", "search for low forms with the learned potential PET-MAD and D3(BJ), 7 runs (141 to 166 atoms): 1,791 to 4,700 s each on 16 vCPUs (AMD EPYC, Intel Xeon).", "search for low forms with the learned potential PET-MAD and D3(BJ) (144 atoms): 3,133 s on 32 vCPUs (AMD EPYC).", "rev-vdW-DF2 single point in our DFT code, with a search for lower electronic states, 4 runs (141 to 155 atoms): 37 to 90 s each on 16 vCPUs (AMD EPYC).", "RPBE single point in our DFT code, with a search for lower electronic states, 4 runs (141 to 155 atoms): 31 to 91 s each on 16 vCPUs (AMD EPYC, Intel Xeon).", "HSE06-D3(BJ) single point in our DFT code, with a search for lower electronic states, 2 runs (144 to 155 atoms): 17 to 20 s each on one H100.", "ωB97M-V single point in our DFT code, with a search for lower electronic states, 3 runs (141 to 144 atoms): 32 to 34 s each on one H200.", "ωB97M-V single point in our DFT code, with a search for lower electronic states (155 atoms): 41 s on one H100.", "search for a molecule's low forms with the learned potential OrbMol-v2, 3 runs (3 to 25 atoms): 19 to 84 s each on 8 vCPUs (AMD EPYC, Intel Xeon).", "r²SCAN+rVV10 relaxation of a molecule in our DFT code, with the learned potential OrbMol-v2 choosing the steps, 3 runs (3 to 25 atoms): 17 to 208 s each on 16 vCPUs (AMD EPYC).", "r²SCAN+rVV10 single point of a molecule in our DFT code, with a search for lower electronic states, 2 runs (3 to 11 atoms): 31 to 74 s each on 8 vCPUs (AMD EPYC).", "rev-vdW-DF2 single point of a molecule in our DFT code, with a search for lower electronic states, 2 runs (3 to 11 atoms): 17 to 30 s each on 8 vCPUs (AMD EPYC).", "RPBE single point of a molecule in our DFT code, with a search for lower electronic states, 2 runs (3 to 11 atoms): 12 to 16 s each on 8 vCPUs (AMD EPYC).", "HSE06-D3(BJ) single point of a molecule in our DFT code, with a search for lower electronic states, 2 runs (3 to 11 atoms): 21 to 37 s each on 8 vCPUs (AMD EPYC).", "ωB97M-V single point of a molecule in our DFT code, with a search for lower electronic states, 2 runs (3 to 11 atoms): 62 to 92 s each on 8 vCPUs (AMD EPYC).", "HSE06-D3(BJ) single point in our DFT code, with a search for lower electronic states, 2 runs (141 atoms): 14 to 17 s each on one H200.", "r²SCAN+rVV10 single point of a molecule in our DFT code, with a search for lower electronic states (25 atoms): 89 s on 16 vCPUs (AMD EPYC).", "rev-vdW-DF2 single point of a molecule in our DFT code, with a search for lower electronic states (25 atoms): 35 s on 16 vCPUs (AMD EPYC).", "RPBE single point of a molecule in our DFT code, with a search for lower electronic states (25 atoms): 33 s on 16 vCPUs (Intel Xeon).", "HSE06-D3(BJ) single point of a molecule in our DFT code, with a search for lower electronic states (25 atoms): 12 s on one H100.", "ωB97M-V single point of a molecule in our DFT code, with a search for lower electronic states (25 atoms): 25 s on one H100.", "r²SCAN+rVV10 single point of the bulk crystal in our DFT code, with a search for lower electronic states (6 atoms): 4 s on 16 vCPUs (AMD EPYC).", "rev-vdW-DF2 single point of the bulk crystal in our DFT code, with a search for lower electronic states (6 atoms): 4 s on 16 vCPUs (AMD EPYC).", "RPBE single point of the bulk crystal in our DFT code, with a search for lower electronic states (6 atoms): 3 s on 16 vCPUs (AMD EPYC).", "HSE06-D3(BJ) single point of the bulk crystal in our DFT code, with a search for lower electronic states (6 atoms): 53 s on 16 vCPUs (AMD EPYC).", "ωB97M-V single point of the bulk crystal in our DFT code, with a search for lower electronic states (6 atoms): 18 s on one H200."]}